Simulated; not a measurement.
{"formula": "Tb2Hf2O5S2", "space_group": "I4/mmm", "property": "band gap", "method": {"name": "HSE06, without phonons or spin–orbit coupling, but for the values that name the coupling", "program": "our DFT code", "known_error": "In our tests on six semiconductors with 4f electrons in the core, HSE06's gap was narrower than the measured one, mostly an edge of absorption, by 0.35 eV on average and by up to 0.6."}, "notes": ["Real 4f levels can lie within the gap, and absorb light below it.", "Coordinates of k are in the reciprocal axes of the conventional cell.", "The remaining notes are on the crystal's structure and ground state.", "Tb is calculated as trivalent, with its 4f electrons held in the core, so their moment and levels are left out. Its PAW file is pslibrary's, regenerated with an added f projector that was set by agreement with VASP.", "The ground state's values with spin–orbit coupling are our DFT code's without it, plus the changes that VASP finds in r²SCAN, since our DFT code can't add it with our PAW files that hold 4f electrons in the core."], "structure": {"cell": {"a": 3.916, "c": 23.662}, "sites": [["Tb", "4e", 0, 0, 0.3281], ["Hf", "4e", 0, 0, 0.0821], ["O", "2a", 0, 0, 0], ["O", "8g", 0, 0.5, 0.1069], ["S", "4e", 0, 0, 0.2072]], "relaxed_in": "r²SCAN", "starting_structure": "a calculated one from the Alexandria database"}, "values": {"band_gap_eV": 3.5, "gap_type": "direct", "valence_top_at": "zone-boundary point k = (0, 0, 1)", "conduction_bottom_at": "zone-boundary point k = (0, 0, 1)", "least_direct_gap_eV": 3.5, "band_gap_with_spin_orbit_eV": 3.42, "least_direct_gap_with_spin_orbit_eV": 3.42}, "ground_state": {"method": "r²SCAN", "program": "our DFT code", "energy_above_hull_meV_per_atom": 11, "band_gap_eV": 2.96, "band_gap_with_spin_orbit_eV": 2.88, "magnetic_order_without_4f_moments": "none"}, "notes_on_the_results": {"notes": ["The valence bands are as high at Γ, to within 0.01 eV.", "The gap with spin–orbit coupling is HSE06's, less the 0.08 eV that the coupling takes from the gap in VASP's r²SCAN on this structure. That is only an estimate. The least direct gap with it is estimated in the same way. The coupling can't be added in our DFT code, since our PAW files with 4f electrons in the core are only scalar-relativistic.", "The remaining notes are on the crystal's structure and ground state.", "Tb's filled 4f level can really lie above the anions' bands, and narrow the gap greatly. Tb₂O₃'s measured optical gap is 3.8 eV (quoted by Gillen et al., arXiv:1208.0503), while in our test HSE06 gave 5.1 with Tb's 4f shell frozen."]}, "run_times": {"this_property": ["Our DFT code, HSE06 single point with band energies (11 atoms, 49 k-points, bands at 1 k-point): 78 s on 16 vCPUs (Intel Xeon)."]}}